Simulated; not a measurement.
{"formula": "NdPO4", "space_group": "P2_1/c", "property": "relaxed structure and ground state", "method": {"name": "optB86b-vdW", "program": "VASP 6.6.1", "in_general": "The crystal is relaxed with density functional theory in VASP, a plane-wave PAW code, using optB86b-vdW, a nonlocal van der Waals functional, with spin. DFT starts from a learned potential's guess (PET-MAD or PET-OMat) where that lies near the starting structure, and from the starting structure too where the guess goes far. A few collinear magnetic orders are tried wherever a moment survives, and the relaxation keeps the starting symmetry unless such an order lowers it. All this is at 0 K, for perfectly ordered crystals, without zero-point energy, spin–orbit coupling or a Hubbard U. VASP gives the energies, forces and stresses, and our own optimiser moves the atoms and the cell, with the stress corrected for the finite cutoff.", "caveats": ["Holding 4f in the core can leave false steps in formation energy against La and Lu, which keep it in the valence. We haven't measured them in optB86b-vdW. A frozen 4f shell overstates the lanthanides' contraction. In our r²SCAN tests against measured cells, insulators' volumes were typically 2% too large with Pr or Nd and 1 to 2% too small with Dy to Tm, against 0.5% too large with Y, La or Lu.", "Our PAW files hold the 4f electrons of Nd in the core, as those of a trivalent ion, so its 4f moments and levels are left out unless a method treats that shell by name."]}, "notes": ["Nd is calculated as trivalent, with its 4f electrons held in the core, so their moment and levels are left out.", "Holding 4f in the core can leave false steps in formation energy against La and Lu, which keep it in the valence. We haven't measured them in optB86b-vdW. A frozen 4f shell overstates the lanthanides' contraction. In our r²SCAN tests against measured cells, insulators' volumes were typically 2% too large with Pr or Nd and 1 to 2% too small with Dy to Tm, against 0.5% too large with Y, La or Lu."], "values": {"volume_Å3_per_atom": 12.27, "density_g_per_cm3": 5.39, "formation_energy_eV_per_atom": -3.144, "band_gap_eV": 5.78, "least_direct_gap_eV": 5.85, "magnetic_order_without_4f_moments": "none"}, "structure": {"cell": {"a": 6.416, "b": 6.982, "c": 8.156, "beta": 126.27}, "sites": [["Nd", "4e", 0.1814, 0.1574, 0.2815], ["P", "4e", 0.3107, 0.6625, 0.1971], ["O", "4e", 0.117, 0.6661, 0.618], ["O", "4e", 0.1916, 0.5044, 0.2513], ["O", "4e", 0.3366, 0.6055, 0.026], ["O", "4e", 0.4095, 0.2124, 0.1236]], "relaxed_in": "optB86b-vdW", "starting_structure": "a measured one from the Crystallography Open Database", "before_relaxation": {"space_group": "P2_1/c", "cell": {"a": 6.405, "b": 6.95, "c": 8.123, "beta": 126.33}, "sites": [["Nd", "4e", 0.1823, 0.1581, 0.2818], ["P", "4e", 0.309, 0.6626, 0.1963], ["O", "4e", 0.1172, 0.6669, 0.6185], ["O", "4e", 0.1928, 0.5046, 0.2498], ["O", "4e", 0.3326, 0.604, 0.0253], ["O", "4e", 0.4122, 0.2153, 0.1249]]}}, "measured": ["Measured at an unlisted temperature: a = 6.405 Å, b = 6.950 Å, c = 8.123 Å and β = 126.33° (Ni et al., American Mineralogist 80, 21, 1995; COD 9001650). The relaxed volume is 1.1% larger. In the measured cell, the relaxed fractional coordinates put every atom within 0.03 Å of its measured place."], "notes_on_the_results": {"notes": ["Relaxed NdPO₄: space group P2_1/c, 24 atoms in the primitive cell, 12.27 Å³ per atom, 5.39 g/cm³", "Neighbours: Nd has 9 O at 2.43 to 2.78 Å [1 more O at 3.20 Å]. P has 4 O (1 at 1.54, 2 at 1.55 and 1 at 1.56 Å). O1 has 1 P at 1.56 Å and 3 Nd (1 at 2.53, 1 at 2.63 and 1 at 2.78 Å). O2 has 1 P at 1.55 Å and 2 Nd at 2.44 and 2.49 Å. O3 has 1 P at 1.55 Å and 2 Nd at 2.45 and 2.53 Å. O4 has 1 P at 1.54 Å and 2 Nd at 2.43 and 2.49 Å.", "Formation energy: −3.144 eV per atom, from double hcp Nd (space group P6_3/mmc), black P (space group Cmce; measured enthalpies start from red P or else from white P, which lies higher) and O₂ molecules.", "Magnetism: no moments survive from a start with parallel spins. Nd's 4f moment is left out, since its 4f electrons are held in the core.", "Band gap (optB86b-vdW): 5.78 eV, indirect, from the zone-boundary point k = (0.5, 0, 0) to Γ. The least direct gap is 5.85 eV, at Γ. Here k is in the reciprocal axes of the conventional cell."]}, "run_times": {"this_calculation": ["The learned potential PET-OMat, first guess at the structure, which DFT may not use (24 atoms): 10 s on 4 vCPUs (Intel Xeon).", "VASP, optB86b-vdW single point, 2 runs (24 atoms): 65 s (3×3×3 k-mesh, spin-polarised, light settings) and 95 s (72 k-points) on 32 vCPUs.", "The learned potential PET-OMat, finite-difference Hessian to precondition DFT's relaxation (24 atoms): 16 s on 4 vCPUs (AMD EPYC).", "VASP, optB86b-vdW relaxation (24 atoms, 3×3×3 k-mesh, 3 steps): 2.6 min on 32 vCPUs (Intel Xeon).", "VASP, optB86b-vdW single point with band energies (24 atoms, 36 k-points, bands at 108 k-points): 3.4 min on 32 vCPUs (AMD EPYC).", "Together these used 4.7 vCPU-hours."]}}